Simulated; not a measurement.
{"formula": "MgZn2O3", "space_group": "Imm2", "property": "piezoelectric response", "method": {"name": "r²SCAN, from the Berry phases and stresses of strained cells, the Born charges and the vibrations at Γ, at 0 K", "program": "dft", "known_error": "In our tests of r²SCAN on three crystals like wurtzite, d₃₃ was 2 to 20% from the measured one, and a soft crystal's coefficients, or those whose electrons' and atoms' parts largely cancel, can be much further off."}, "notes": ["The coefficients are the independent ones of one domain, in Voigt's notation, with x along a and y in the plane of a and b. e is for a held strain, and d for a free crystal.", "The remaining notes are on the crystal's structure and ground state.", "The gap of an oxide of Zn, Cd, In or tetravalent Sn in r²SCAN is often half the real one."], "structure": {"cell": {"a": 3.231, "b": 9.662, "c": 4.536}, "sites": [["Mg", "2a", 0, 0, 0], ["Zn", "4d", 0, 0.3333, 0.9961], ["O", "2b", 0, 0.5, 0.7443], ["O", "4d", 0, 0.1656, 0.7481]], "relaxed_in": "r²SCAN", "starting_structure": "a calculated one from the Alexandria database"}, "values": {"largest_longitudinal_e_C_per_m2": 0.94, "largest_longitudinal_d_pC_per_N": 6.5, "largest_shear_d_pC_per_N": 11.2, "size_of_hydrostatic_d_pC_per_N": 0.2, "largest_longitudinal_g_mV_m_per_N": 85.7, "largest_thickness_coupling_k2_percent": 5.3, "largest_shear_thickness_coupling_k2_percent": 11.9, "largest_clamped_film_e31f_C_per_m2": 0.83, "largest_harvesting_figure_GPa": 9.8, "e_C_per_m2": {"e15": 0.79, "e24": -0.8, "e31": 0.79, "e32": -0.82, "e33": -0.02}, "d_pC_per_N": {"d15": 11.0, "d24": -11.2, "d31": 5.4, "d32": -5.6, "d33": 0.0}, "elastic_constants_GPa": {"C11": 224, "C12": 75.9, "C13": 127, "C22": 220, "C23": 127, "C33": 166, "C44": 71.9, "C55": 72.4, "C66": 21.1}}, "ground_state": {"method": "r²SCAN", "program": "dft", "energy_above_hull_meV_per_atom": 47, "magnetic_order": "none"}, "notes_on_the_results": {"notes": ["The longitudinal e is largest in size along (x, y, z) = (0.00, 0.81, 0.58), at −0.94 C/m². Of that, +0.62 comes from the electrons with the atoms held, and −1.56 from the atoms' shifts.", "A plate's most nearly longitudinal thickness vibration has a coupling k² of up to 5.3%, with the plate's normal along (x, y, z) = (0.00, 0.81, 0.58). Along it, the static permittivity with the cell held is 7.5, and the stiffness against stretching is 237 GPa. A shear thickness vibration's k² is up to 11.9%, with the normal along b. Its motion is along (x, y, z) = (0.00, 0.00, 1.00), with an e of 0.80 C/m² in size and a stiffness at zero field of 71.9 GPa. The static permittivity along that normal is 7.5.", "In a film that its substrate holds in the plane, the transverse coefficient e₃₁,f, which is the charge on its faces for a stretch in the plane, is up to 0.83 C/m² in size, with the film's normal along (x, y, z) = (0.83, 0.00, 0.56). With that normal, e₃₁,f is −0.83 C/m² for a stretch along (x, y, z) = (0.00, 1.00, 0.00), against −0.81 for one across that. Of the −0.83, +0.56 comes from the electrons with the atoms held, and −1.39 from the atoms' shifts. The harvesting figure e₃₁,f²/ε is up to 9.8 GPa, with the normal along c, where e₃₁,f is 0.81 C/m² in size and the film's relative permittivity is 7.5.", "In size, the largest longitudinal d is 6.5 pC/N, along (x, y, z) = (0.00, 0.82, 0.58). The largest voltage coefficient g of a plate with electrodes on its faces, which is d over the free crystal's permittivity, both along its normal, is 85.7 mV m/N, along (x, y, z) = (0.00, 0.82, 0.58). The largest shear coefficient of any cut is 11.2 pC/N in size, with the field along b, and the shear in a plane that contains the field. The hydrostatic coefficient, which is the polarisation that an equal pressure on all sides gives, is 0.2 pC/N in size. For a field along the polar axis, in whichever sense gives the larger result, the least of the three principal strain coefficients is −5.4 pC/N."]}, "run_times": {"this_property": ["r²SCAN DFPT Γ-point phonons, permittivity and Born charges with their ground state (6 atoms, 192 k-points, further k-points of its own for the field's response): 48 s on 4 vCPUs (Intel Xeon 6975P-C).", "r²SCAN single point with Berry-phase polarisation, 6 runs (6 atoms, 10×10×10 k-mesh): 21 s to 2.1 min each on 4 vCPUs, summing to 5.6 min.", "r²SCAN single point with Berry-phase polarisation (6 atoms, 10×10×10 k-mesh): 10 s on 16 vCPUs (AMD EPYC).", "Together these used 28 vCPU-minutes."]}}